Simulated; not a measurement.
{"formula": "Sc2NbAlB8", "space_group": "P6/mmm", "property": "plasma frequency and Fermi velocity", "method": {"name": "r²SCAN", "program": "The DFT code and BoltzTraP2 26.3.1", "known_error": "In our tests on 28 metals, its plasma frequencies missed the measured ones by 13% in the median and were mostly too high, most of all in the magnets Fe and FeSn, at 1.7 and 2.6 times the measured."}, "notes": ["BoltzTraP2 interpolated the bands from 144 irreducible k-points. The sums over the Fermi surface are at 300 K, without spin–orbit coupling. The plasma frequency is Drude's, unscreened. All electrons are taken to have one mean free path λ, which isn't calculated. Correlations that make electrons heavier are left out."], "values": {"plasma_frequency_eV": 4.16, "rms_fermi_velocity_1e5_m_per_s": 5.99, "resistivity_times_mean_free_path_1e-16_ohm_m2": 17.7, "lowest_plasma_frequency_eV": 4.03, "highest_plasma_frequency_eV": 4.23, "resistivity_times_mean_free_path_along_best_axis_1e-16_ohm_m2": 16.2, "resistivity_times_mean_free_path_along_worst_axis_1e-16_ohm_m2": 21.9}, "structure": {"cell": {"a": 3.075, "c": 13.705}, "sites": [["Sc", "2e", 0, 0, 0.2506], ["Nb", "1a", 0, 0, 0], ["Al", "1b", 0, 0, 0.5], ["B", "4h", "1/3", "2/3", 0.124], ["B", "4h", "1/3", "2/3", 0.3837]], "relaxed_in": "r²SCAN", "starting_structure": "a calculated one, made by putting other elements into a structure from the Materials Project or the Crystallography Open Database and relaxing it with the learned potential PET-OMat"}, "ground_state": {"method": "r²SCAN", "program": "dft", "energy_above_hull_meV_per_atom": 44, "magnetic_order": "none"}, "notes_on_the_results": {"notes": ["The plasma frequency is 4.23 eV in the ab plane and 4.03 along c, with a root mean square of 4.16. On their own k-mesh, these sums have 0.17 states per eV and atom at the Fermi level.", "The resistivity times λ is 16.2 × 10⁻¹⁶ Ω m² in the ab plane and 21.9 along c, with a harmonic mean of 17.7."]}, "run_times": {"this_property": ["r²SCAN single point with band energies (12 atoms, 507 k-points, bands at 81 k-points): 11 s on 4 vCPUs (AMD EPYC).", "r²SCAN single point with band energies, 2 runs (12 atoms, 507 k-points): 8 s (bands at 144 k-points) and 12 s (bands at 320 k-points) on 16 vCPUs (AMD EPYC).", "BoltzTraP2, band interpolation and Boltzmann transport, 2 runs (12 atoms): 5 s (5 bands, 81 irreducible k-points) and 7 s (6 bands, 144 irreducible k-points) on 4 vCPUs (AMD EPYC).", "Together these used 6.9 vCPU-minutes."]}}